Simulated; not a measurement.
{"material": "amorphous SiO₂/largely crystalline HfO₂ with an oxide layer of 75% Ga and 25% La", "family": "dipole layers between amorphous silica and largely crystalline hafnia", "design": {"dopant": "Ga", "codopant": "La", "share": 25}, "added_cations_1e14_per_cm2": {"Ga": 5.44, "La": 1.81}, "method": "Learned potentials made this structure. NEP89 quenched the two films, and PET-MAD relaxed them, and then, with every mass set to 25 u, melted the middle of the stack at 5000 K, held it at 3200 K for 4.5 ps, cooled it to 1400 K in 9 ps and then to 100 K, and relaxed it. r²SCAN at 500 eV (PAW, Γ point, dipole correction) then relaxed it for up to 12 steps, towards 0.12 eV/Å. Atoms tagged 0 stayed where the potentials put them, and those tagged 2 moved as one body. The undoped stacks' and crystalline oxides' values were calculated beforehand in the DFT code, with the same PAW files. A threshold shift is the vacuum step of a blank, which is the same stack with a layer of HfO₂, less this stack's.", "check_against_measurements": "This method missed its check: for six elements, differences between mean shifts were 0.32 V off, where 0.25 was allowed and predicting no change gives 0.44. That supports a large change's direction, and not its size. The other quantities are unchecked. No measured shift was compared for Ga.", "limits": "There is no silicon channel, gate metal or fixed charge, and the layer was put at the interface by hand. The potentials have no explicit long-range electrostatics. PET-MAD's energies favour large dipoles more than r²SCAN's do, so it probably exaggerates differences between layers. The slab's free faces can set its gap. The melt's height is fixed by an assumed volume for each oxide, which the added thickness mostly repeats.", "note": "This is one small glass. Its step scatters from glass to glass by 0.6 to 1.2 V, depending on the layer, so only the mean of many is a prediction. A state's shares are as the DFT code divides it among the atoms, and another division would give other shares.", "zero_of_the_shifts": "The blank only adds HfO₂ to HfO₂, which should shift nothing, yet its vacuum step lies 0.26 ± 0.05 V from that of the stack with no layer, for an unknown cause. So the zero of these shifts is unsure by about that much, and those from the blank were mostly more negative than the measured ones. This layer's mean shift is negative from the blank and positive from the stack with no layer, so the calculation doesn't show which way it moves a threshold.", "threshold_shift_of_all_cells_V": {"mean": -0.151, "standard_error": 0.07, "cells": 128, "mean_from_the_stack_with_no_layer": 0.114}, "r2SCAN": {"vacuum_step_hafnia_less_silica_eV": -1.903, "slab_gap_eV": 3.93, "highest_filled_state_shares": {"Si": 0.03, "O": 0.95, "Hf": 0.0, "Ga": 0.01, "La": 0.01}, "lowest_empty_state_shares": {"Si": 0.0, "O": 0.42, "Hf": 0.54, "Ga": 0.03, "La": 0.0}, "threshold_shift_V": 0.377, "largest_force_left_eV_per_angstrom": 0.117, "dopants": {"Ga": {"effective_coordination_number": 4.12, "oxygen_bond_angstrom": 1.875, "share_of_its_oxygens_on_Si": 0.5, "share_of_its_oxygens_on_Hf": 0.5}, "La": {"effective_coordination_number": 4.92, "oxygen_bond_angstrom": 2.378, "share_of_its_oxygens_on_Si": 0.5, "share_of_its_oxygens_on_Hf": 0.4}}, "Si_O_Si_bridges": 40, "oxygens_on_one_Si": 16, "O_O_bonds": 0}, "structure_from_the_learned_potentials": {"cell_angstrom": [10.5, 10.5, 29.0], "elements": "Si Si O O Si O Si O Si Si O O O O O O Si O O Si O O Si O O O O O Si O O O O Si O O Si Si O O Si O Si Si O O Si Si O O O O O O Si O O O O O O O Si O O Si O Si Si O O Si O O O Hf Hf O Hf Hf O Hf Hf O O O O O O Hf O O O O O O O O O Hf Hf O O O Hf Hf O O O Hf O O O O Hf O Hf O O Hf Hf O Hf Hf Hf Hf O O O O O Hf O Hf O O O O O Hf O O O Hf O O O O O O Ga O Ga Ga La Ga O O O Ga La Ga O O", "tags": "10101111000111100010000110110000000110011110001110101001110001100001000111221222111212212211122122212112111212222121112212112121112222112121112211111111111111111111", "positions_angstrom": [[9.976, 4.685, 11.173], [3.743, 7.962, 6.296], [8.986, 8.093, 10.807], [6.683, 7.696, 8.191], [7.683, 7.538, 11.679], [1.148, 7.782, 9.623], [6.58, 10.309, 12.263], [2.718, 5.63, 9.328], [7.82, 4.75, 7.349], [2.595, 2.684, 7.625], [5.491, 1.182, 6.462], [2.511, 0.17, 12.555], [0.997, 4.57, 15.112], [4.267, 0.699, 17.501], [6.362, 10.257, 10.644], [7.615, 5.301, 8.867], [2.109, 6.927, 8.605], [10.08, 1.79, 8.462], [6.559, 6.892, 10.632], [6.416, 6.373, 9.075], [4.412, 10.348, 8.424], [3.906, 3.559, 7.944], [4.159, 0.345, 6.888], [7.652, 0.896, 12.957], [5.127, 0.097, 12.917], [9.396, 4.462, 7.185], [1.9, 1.911, 17.003], [4.12, 0.986, 10.624], [6.806, 7.455, 6.579], [1.114, 6.364, 7.473], [6.284, 1.548, 8.959], [2.072, 2.208, 9.061], [2.573, 7.153, 5.444], [4.028, 4.717, 9.065], [5.128, 5.672, 8.412], [0.199, 3.374, 10.508], [10.011, 7.504, 9.644], [6.64, 1.864, 7.393], [7.368, 5.939, 6.323], [5.721, 4.384, 12.767], [3.89, 0.932, 12.216], [7.958, 6.548, 12.926], [10.157, 7.36, 17.12], [9.496, 8.738, 6.651], [3.752, 9.564, 5.996], [1.523, 3.654, 6.952], [3.432, 1.643, 16.425], [0.591, 2.018, 9.686], [4.315, 4.163, 10.58], [0.493, 5.216, 5.256], [2.997, 4.728, 13.001], [6.892, 3.44, 7.116], [9.504, 8.654, 16.392], [9.544, 8.254, 8.212], [1.056, 6.641, 5.881], [9.976, 5.903, 10.065], [1.259, 7.106, 17.27], [0.464, 0.766, 10.655], [3.296, 7.754, 7.86], [2.926, 1.389, 6.735], [8.011, 1.134, 6.996], [1.113, 9.39, 20.033], [1.477, 4.272, 13.422], [10.473, 7.84, 5.699], [5.292, 7.533, 5.963], [9.605, 1.288, 6.968], [10.063, 10.273, 6.586], [5.286, 0.491, 9.646], [0.107, 3.94, 6.248], [7.954, 8.522, 6.109], [10.096, 2.412, 5.859], [4.284, 3.985, 12.228], [3.275, 8.476, 18.586], [9.922, 7.497, 18.748], [1.871, 4.054, 21.927], [8.591, 0.553, 23.309], [6.878, 4.088, 19.553], [4.59, 7.559, 21.734], [3.344, 0.555, 23.319], [6.005, 2.305, 22.208], [3.905, 3.141, 16.059], [8.617, 0.547, 19.921], [1.616, 7.454, 19.258], [9.842, 4.057, 21.723], [7.296, 3.911, 17.614], [9.841, 0.556, 21.727], [4.64, 2.308, 23.685], [5.527, 9.311, 19.979], [4.59, 0.559, 21.731], [0.758, 5.805, 22.209], [3.998, 2.452, 12.681], [0.426, 5.102, 12.488], [3.16, 1.586, 19.616], [9.839, 7.556, 21.724], [1.87, 7.557, 21.929], [3.342, 0.488, 15.298], [9.888, 2.308, 23.683], [7.448, 9.306, 23.733], [7.448, 5.801, 23.738], [8.203, 2.04, 17.392], [6.005, 9.305, 22.211], [7.169, 7.557, 18.281], [8.55, 2.724, 19.499], [2.198, 2.306, 23.744], [8.222, 7.289, 19.874], [5.032, 0.676, 19.442], [4.892, 3.899, 18.632], [2.199, 9.306, 23.743], [8.327, 9.232, 20.294], [3.343, 7.555, 23.32], [7.12, 0.555, 21.917], [4.59, 4.063, 21.733], [1.87, 0.555, 21.93], [9.826, 0.69, 18.319], [0.757, 2.305, 22.212], [6.007, 2.296, 20.208], [5.633, 4.219, 16.462], [6.195, 5.977, 20.114], [9.889, 9.302, 23.683], [8.594, 7.552, 23.31], [10.257, 4.057, 19.443], [7.447, 2.303, 23.732], [1.438, 0.66, 19.019], [5.087, 7.44, 18.783], [0.756, 9.304, 22.212], [3.414, 9.249, 16.661], [7.12, 4.055, 21.918], [5.241, 8.594, 16.958], [8.63, 5.262, 19.657], [9.285, 6.177, 16.357], [7.117, 7.553, 21.925], [3.343, 4.055, 23.32], [9.889, 5.803, 23.68], [8.593, 4.053, 23.308], [0.8, 5.723, 20.156], [7.092, 0.771, 18.506], [4.64, 5.806, 23.695], [0.618, 2.294, 20.09], [2.197, 5.806, 23.74], [3.33, 4.193, 19.704], [3.4, 6.156, 19.54], [1.766, 4.179, 18.429], [4.642, 9.308, 23.689], [6.003, 5.803, 22.216], [8.544, 4.186, 11.706], [0.52, 10.209, 14.466], [1.463, 9.997, 17.293], [8.645, 3.568, 14.315], [1.221, 2.705, 13.377], [5.288, 6.046, 17.202], [2.281, 9.87, 14.148], [9.049, 1.086, 15.756], [7.758, 1.862, 14.535], [9.559, 4.537, 15.608], [10.369, 1.136, 12.69], [7.46, 4.781, 13.126], [9.993, 3.561, 17.214], [2.914, 8.41, 14.976], [6.664, 2.237, 15.923], [10.391, 10.259, 16.219], [6.966, 7.353, 15.922], [1.432, 3.649, 16.712], [7.144, 8.828, 12.567], [6.7, 5.202, 15.094]]}, "structure_after_r2SCAN": {"cell_angstrom": [10.5, 10.5, 29.0], "elements": "Si Si O O Si O Si O Si Si O O O O O O Si O O Si O O Si O O O O O Si O O O O Si O O Si Si O O Si O Si Si O O Si Si O O O O O O Si O O O O O O O Si O O Si O Si Si O O Si O O O Hf Hf O Hf Hf O Hf Hf O O O O O O Hf O O O O O O O O O Hf Hf O O O Hf Hf O O O Hf O O O O Hf O Hf O O Hf Hf O Hf Hf Hf Hf O O O O O Hf O Hf O O O O O Hf O O O Hf O O O O O O Ga O Ga Ga La Ga O O O Ga La Ga O O", "tags": "10101111000111100010000110110000000110011110001110101001110001100001000111221222111212212211122122212112111212222121112212112121112222112121112211111111111111111111", "positions_angstrom": [[9.948, 4.669, 11.002], [3.743, 7.962, 6.296], [9.005, 7.993, 10.779], [6.683, 7.696, 8.191], [7.688, 7.493, 11.63], [1.162, 7.795, 9.622], [6.587, 10.215, 12.063], [2.712, 5.619, 9.329], [7.82, 4.75, 7.349], [2.595, 2.684, 7.625], [5.491, 1.182, 6.462], [2.594, 0.145, 12.242], [0.924, 4.592, 14.827], [4.267, 0.544, 17.057], [6.306, 10.034, 10.477], [7.615, 5.301, 8.867], [2.109, 6.927, 8.605], [10.08, 1.79, 8.462], [6.532, 6.864, 10.636], [6.416, 6.373, 9.075], [4.412, 10.348, 8.424], [3.906, 3.559, 7.944], [4.159, 0.345, 6.888], [7.704, 0.824, 12.528], [5.202, 0.104, 12.79], [9.396, 4.462, 7.185], [1.929, 1.777, 16.505], [4.271, 1.16, 10.569], [6.806, 7.455, 6.579], [1.114, 6.364, 7.473], [6.284, 1.548, 8.959], [2.072, 2.208, 9.061], [2.573, 7.153, 5.444], [4.028, 4.717, 9.065], [5.128, 5.672, 8.412], [0.143, 3.284, 10.495], [10.037, 7.476, 9.591], [6.64, 1.864, 7.393], [7.368, 5.939, 6.323], [5.644, 4.454, 12.978], [3.96, 0.974, 12.131], [7.945, 6.524, 12.897], [10.28, 7.221, 16.7], [9.496, 8.738, 6.651], [3.752, 9.564, 5.996], [1.523, 3.654, 6.952], [3.468, 1.505, 15.941], [0.601, 1.958, 9.664], [4.422, 4.212, 10.582], [0.493, 5.216, 5.256], [2.962, 4.794, 12.838], [6.892, 3.44, 7.116], [9.588, 8.483, 15.945], [9.544, 8.254, 8.212], [1.056, 6.641, 5.881], [10.042, 5.856, 9.879], [1.378, 6.963, 16.807], [0.46, 0.675, 10.573], [3.296, 7.754, 7.86], [2.926, 1.389, 6.735], [8.011, 1.134, 6.996], [1.27, 9.264, 19.533], [1.449, 4.29, 13.239], [10.473, 7.84, 5.699], [5.292, 7.533, 5.963], [9.605, 1.288, 6.968], [10.063, 10.273, 6.586], [5.31, 0.468, 9.597], [0.107, 3.94, 6.248], [7.954, 8.522, 6.109], [10.096, 2.412, 5.859], [4.276, 4.017, 12.215], [3.421, 8.283, 18.067], [10.062, 7.43, 18.321], [1.964, 3.893, 21.398], [8.684, 0.392, 22.78], [6.966, 3.939, 19.054], [4.682, 7.398, 21.205], [3.437, 0.394, 22.79], [6.098, 2.144, 21.679], [4.024, 2.969, 15.603], [8.769, 0.368, 19.41], [1.774, 7.292, 18.775], [9.935, 3.896, 21.194], [7.367, 3.718, 17.146], [9.934, 0.395, 21.198], [4.733, 2.148, 23.156], [5.613, 9.148, 19.465], [4.683, 0.398, 21.202], [0.851, 5.644, 21.68], [4.054, 2.476, 12.669], [0.358, 5.087, 12.318], [3.274, 1.594, 19.131], [9.932, 7.396, 21.195], [1.963, 7.396, 21.4], [3.385, 0.334, 14.84], [9.981, 2.147, 23.154], [7.541, 9.145, 23.204], [7.541, 5.64, 23.209], [8.256, 1.851, 16.922], [6.098, 9.144, 21.682], [7.288, 7.444, 17.789], [8.607, 2.533, 19.037], [2.291, 2.145, 23.215], [8.343, 7.159, 19.369], [5.161, 0.509, 18.922], [4.999, 3.776, 18.027], [2.292, 9.145, 23.214], [8.391, 9.087, 19.86], [3.436, 7.394, 22.791], [7.213, 0.394, 21.388], [4.683, 3.902, 21.204], [1.963, 0.394, 21.401], [9.933, 0.489, 17.767], [0.85, 2.144, 21.683], [6.053, 2.17, 19.681], [5.727, 4.059, 15.96], [6.272, 5.822, 19.579], [9.982, 9.141, 23.154], [8.687, 7.391, 22.781], [10.317, 3.897, 18.959], [7.54, 2.142, 23.203], [1.6, 0.545, 18.516], [5.207, 7.249, 18.209], [0.85, 9.144, 21.683], [3.527, 9.091, 16.158], [7.213, 3.894, 21.389], [5.378, 8.465, 16.414], [8.713, 5.111, 19.143], [9.364, 6.035, 16.098], [7.21, 7.392, 21.396], [3.436, 3.894, 22.79], [9.982, 5.642, 23.151], [8.686, 3.892, 22.779], [0.878, 5.566, 19.642], [7.174, 0.567, 18.055], [4.733, 5.645, 23.166], [0.657, 2.085, 19.568], [2.29, 5.645, 23.21], [3.425, 3.944, 19.132], [3.5, 5.939, 18.989], [1.793, 3.987, 17.944], [4.735, 9.147, 23.16], [6.096, 5.642, 21.687], [8.432, 4.32, 11.406], [0.572, 10.037, 14.118], [1.592, 9.824, 16.85], [8.87, 3.196, 13.835], [1.365, 2.706, 13.199], [5.432, 5.918, 16.559], [2.294, 9.668, 13.702], [9.018, 0.823, 15.315], [7.781, 1.7, 14.118], [9.252, 4.417, 15.256], [10.409, 1.176, 12.597], [7.483, 4.707, 12.914], [9.95, 3.348, 16.766], [3.001, 8.235, 14.496], [6.689, 2.075, 15.487], [10.458, 10.109, 15.87], [7.212, 7.333, 15.411], [1.334, 3.491, 16.236], [7.129, 8.767, 12.524], [7.363, 4.918, 14.866]]}, "run_times": ["melt and quench of 2 cells with the learned potential PET-MAD, 64 runs (164 atoms): 2,254 to 5,695 s each on 4 vCPUs (AMD EPYC, Intel Xeon).", "r²SCAN relaxation, 128 runs (164 atoms): 129 to 1,368 s each on 16 vCPUs (AMD EPYC, Intel Xeon).", "HSE06 single point, 4 runs (164 atoms): 398 to 776 s each on 16 vCPUs (AMD EPYC)."]}